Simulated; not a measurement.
{"material": "AuGa₂ on Ga₂AsP(001)", "family": "semiconductors under one contact", "design": {"semiconductor": "Ga2AsP", "face": "(001)", "contact": "AuGa2"}, "name": "AuGa₂ on Ga₂AsP(001)", "semiconductor": "Ga2AsP", "semiconductor_face": "(001)", "contact": "AuGa2", "contact_structure": "fluorite type", "contact_space_group": "Fm-3m", "spin": "none, so any magnetic order is left out", "terminating_element": null, "segregated_element": null, "method": "Periodic cells of alternating semiconductor and contact, each with two interfaces and its own orientation of the contact, which takes the strain. The learned potential PET-MAD chose each cell's endings and arrangement. Our DFT code then relaxed all but the semiconductor's middle in r²SCAN (PAW, 480 eV). A barrier joins r²SCAN's Fermi level to the bulk's HSE06 band edges through the electrostatic potential in that middle, with spin–orbit coupling in the valence edge. It and the interface energy are means of the cell's two interfaces. The interface energy is against the bulk semiconductor and the strained contact, whose strain energy is the learned potential's, at the chemical potentials given, which are in the middle of any range that is left free, and against the pure element for any added atoms. That with no reservoir has each cell at the potentials that favour it least, of those that the two crystals allow with the difference between the two mixed elements held as given. A relaxation has settled once its forces are under 0.12 eV/Å and the next step promises under 0.03 eV, or once they are under 0.35 eV/Å and two steps have gained under 0.03 eV.", "check_against_measurements": {"summary": "The calculated electron barriers were compared with 84 published values, for cleanly laid metals and a few silicides on 16 semiconductors, and their difference between two semiconductors under one contact was 0.42 eV off (root mean square), or 0.38 eV without two partly finished cases. Diamond, SiC, GaN and ZnO were then set aside, as their barriers had been 0.6 to 1.2 eV off in separate checks of changing the contact, and on the other eleven it was 0.30 eV off, against 0.58 eV for predicting none, with barriers that were 0.16 eV too low on average, and nearly 0.4 eV on ZnS, ZnTe and CdTe. The difference between two contacts on one III–V crystal was worse than predicting none, and so was that between two nitrides or other such compounds on Si or Ge. On Ge, counting a later comparison, six of the seven contacts that were calculated under 0.35 eV measure 0.49 to 0.60. The ordered alloys, InAs, GaSb, AlSb, AlP, BP, BAs, BeTe, CdSe, the polar faces of CdS, compound contacts on any of these but Si and Ge, hole barriers, interface energies and the effect of changing the face are unchecked.", "properties": {"electron barrier": {"bar": "missed, with an error in a change of 0.42 eV, against a bar of 0.40 and 1.50 for predicting no change, once two partly finished cases are counted", "least_change_taken_as_resolved": "0.45 eV"}}, "failed": {"a barrier's change between two contacts on one III–V crystal": "an error in a change of 0.22 eV, against a bar of 0.40 and 0.17 for predicting no change", "a barrier's change between two nitrides or other such compounds on Si or Ge": "an error in a change of 0.36 eV, against a bar of 0.40 and 0.26 for predicting no change"}}, "notes": ["with one cell, the barrier is that of the arrangement found, and another search could give a different one", "arsenic's chemical potential is against its layers as r²SCAN relaxed them, which lie much further apart than in grey arsenic", "every interface is clean and at 0 K; the search lets the outer 3 to 4 Å of each crystal mix, which for a reactive metal can take up most or all of the contact, as that may be only 11 Å thick", "the search is short and can miss the lowest arrangement, and the barriers have no image lowering or band bending", "the k-mesh is shifted to leave out the zone's centre, so states at a band's very edge aren't sampled; a negative barrier means that the Fermi level lies in the band, and its size is rough", "VASP supplied the band edges' small steps from the k-mesh to the true extrema, and the spin–orbit shift", "the two mixed elements' chemical potentials differ as the energies of formation of GaAs and GaP do, or as nearly as the contact allows", "Ga₂AsP is an ordered crystal, which stands for the alloy with equal parts"], "caution": "Some of these results are doubtful; see the notes after them.", "electron_barrier_eV": 1.38, "hole_barrier_eV": 0.43, "hse06_band_gap_eV": 1.81, "interface_energy_J_per_m2": 0.73, "interface_energy_with_no_reservoir_J_per_m2": 0.78, "values_are": "means over the cells", "cells_without_a_result": 0, "barrier_standard_error_eV": 0.14, "barrier_standard_error_is": "from the 0.14 eV by which such a contact's cells usually scatter", "chemical_potentials_against_the_elements_eV": {"Ga": -0.17, "As": -0.72, "P": -0.87, "Au": -0.34}, "cells": [{"contact_face": "(100)", "contact_strains_percent": [1.9, 1.9], "area_angstrom2": 77.2, "formula": "As25Au20Ga82P20", "electron_barrier_eV": 1.38, "hole_barrier_eV": 0.43, "interface_energy_J_per_m2": 0.73, "k_mesh": [4, 4, 1], "largest_force_eV_per_angstrom": 0.041, "relaxation_settled": true, "thickest_mixed_layer_angstrom": 0.0, "contact_atoms": 57, "contact_atoms_over_3.6_angstrom_from_the_semiconductors": 36, "structure_from_the_learned_potential": {"lattice_angstrom": [[-7.861, 3.931, 0.0], [-3.93, -7.861, 0.0], [-1.957, 1.97, 39.388]], "species": ["Au", "Au", "Au", "Au", "Ga", "Ga", "Ga", "Ga", "Ga", "Ga", "Ga", "Ga", "Au", "Au", "Au", "Au", "Ga", "Ga", "Ga", "Ga", "Ga", "As", "As", "As", "As", "As", "Ga", "Ga", "Ga", "Ga", "Ga", "P", "P", "P", "P", "P", "Ga", "Ga", "Ga", "Ga", "Ga", "As", "As", "As", "As", "As", "Ga", "Ga", "Ga", "Ga", "Ga", "P", "P", "P", "P", "P", "Ga", "Ga", "Ga", "Ga", "Ga", "As", "As", "As", "As", "As", "Ga", "Ga", "Ga", "Ga", "Ga", "P", "P", "P", "P", "P", "Ga", "Ga", "Ga", "Ga", "Ga", "As", "As", "As", "As", "As", "Ga", "Ga", "Ga", "Ga", "Ga", "P", "P", "P", "P", "P", "Ga", "Ga", "Ga", "Ga", "Ga", "As", "As", "As", "As", "As", "Ga", "Ga", "Ga", "Ga", "Ga", "Au", "Au", "Au", "Au", "Ga", "Ga", "Ga", "Ga", "Ga", "Ga", "Ga", "Ga", "Au", "Au", "Au", "Au", "Ga", "Ga", "Ga", "Ga", "Ga", "Ga", "Ga", "Ga", "Au", "Au", "Au", "Au", "Ga", "Ga", "Ga", "Ga", "Ga", "Ga", "Ga", "Ga"], "cartesian_positions_angstrom": [[-1.97, -0.002, -15.404], [-7.878, -1.966, -15.454], [-3.948, -3.929, -15.356], [-5.902, 1.961, -15.162], [-8.384, -4.049, -13.921], [-5.829, -2.539, -13.954], [-7.353, 0.111, -13.919], [-9.921, -1.386, -13.953], [-3.275, -1.674, -13.864], [-4.596, -6.195, -13.862], [-3.623, 1.223, -13.736], [-8.172, 2.707, -13.737], [-6.138, -4.641, -12.62], [-5.26, -0.414, -12.598], [-1.733, -3.221, -12.614], [-10.465, -3.513, -12.586], [-3.94, -3.935, -11.351], [-7.473, -0.032, -11.184], [-8.252, -3.904, -11.179], [-0.707, -0.052, -11.041], [-3.245, 0.039, -11.039], [-3.922, -5.884, -9.794], [-3.938, -1.991, -9.79], [-7.86, -1.967, -9.761], [-7.87, 1.913, -9.744], [-7.852, -5.852, -9.741], [-9.842, -1.968, -8.32], [-5.878, -1.966, -8.319], [-1.99, -2.046, -8.305], [-5.868, -5.819, -8.306], [-5.897, 1.963, -8.294], [-9.821, -3.929, -6.958], [-1.974, -3.966, -6.932], [-5.887, -3.9, -6.932], [-5.901, -0.005, -6.957], [-1.965, -0.002, -6.999], [-7.861, -3.931, -5.61], [-7.861, 0.0, -5.61], [-3.93, -3.931, -5.61], [-3.93, 0.0, -5.61], [0.0, 0.0, -5.61], [-7.861, -1.965, -4.171], [-7.861, 1.965, -4.171], [-3.93, -1.965, -4.171], [-3.93, 1.965, -4.171], [-3.93, -5.896, -4.171], [-9.826, -1.965, -2.731], [-1.965, -1.965, -2.731], [-5.896, -1.965, -2.731], [-5.896, 1.965, -2.731], [-5.896, -5.896, -2.731], [-9.826, -3.931, -1.39], [-1.965, -3.931, -1.39], [-5.896, -3.931, -1.39], [-5.896, 0.0, -1.39], [-1.965, 0.0, -1.39], [-7.861, -3.931, -0.048], [-7.861, 0.0, -0.048], [-3.93, -3.931, -0.048], [-3.93, 0.0, -0.048], [0.0, 0.0, -0.048], [-7.861, -1.965, 1.39], [-7.861, 1.965, 1.39], [-3.93, -1.965, 1.39], [-3.93, 1.965, 1.39], [-3.93, -5.896, 1.39], [-9.826, -1.965, 2.83], [-1.965, -1.965, 2.83], [-5.896, -1.965, 2.83], [-5.896, 1.965, 2.83], [-5.896, -5.896, 2.83], [-9.826, -3.931, 4.172], [-1.965, -3.931, 4.172], [-5.896, -3.931, 4.172], [-5.896, 0.0, 4.172], [-1.965, 0.0, 4.172], [-7.861, -3.931, 5.513], [-7.861, 0.0, 5.513], [-3.93, -3.931, 5.513], [-3.93, 0.0, 5.513], [0.0, 0.0, 5.513], [-7.878, -1.961, 6.947], [-7.869, 1.963, 6.957], [-3.915, -1.971, 6.947], [-3.931, 1.965, 6.939], [-3.924, -5.895, 6.958], [-5.897, -1.965, 8.353], [-5.892, 1.971, 8.382], [-5.902, -5.901, 8.382], [-9.827, -1.943, 8.422], [-1.965, -1.986, 8.422], [-5.861, -0.012, 9.695], [-5.934, -3.919, 9.694], [-9.82, -3.933, 9.738], [-1.973, 0.002, 9.738], [-9.826, 0.0, 9.811], [-11.791, -3.93, 11.072], [-4.03, -3.904, 11.09], [-7.762, -0.023, 11.095], [-7.856, -3.912, 11.097], [-3.937, -0.016, 11.096], [-3.988, -5.888, 12.525], [-7.812, 1.961, 12.53], [-3.934, 1.965, 12.54], [-7.84, -1.974, 12.575], [-3.956, -1.957, 12.572], [-9.878, -1.266, 13.815], [-1.924, -2.662, 13.819], [-5.864, 2.379, 13.962], [-5.935, -6.296, 13.963], [-5.897, -1.959, 14.135], [-2.391, -0.645, 15.376], [-9.401, -3.278, 15.376], [-5.183, -4.171, 15.385], [-6.608, 0.249, 15.387], [-8.603, 1.665, 16.523], [-3.187, -5.585, 16.523], [-3.647, -2.628, 16.648], [-8.151, -1.292, 16.65], [-7.274, -3.838, 16.735], [-4.518, -0.077, 16.734], [-5.779, -6.414, 16.695], [-6.011, 2.49, 16.695], [-1.967, -3.924, 18.19], [-3.929, -7.859, 17.947], [-5.898, -1.957, 18.145], [-7.859, -5.89, 18.227], [-3.928, -2.933, 19.62], [-2.972, -5.934, 19.546], [-5.845, -6.908, 19.606], [-0.964, -1.917, 19.55], [-7.866, -0.979, 19.621], [-6.877, -3.906, 19.646], [-9.874, -4.871, 19.607], [-4.917, -0.011, 19.646], [-6.882, 1.022, 21.075], [-8.874, -2.947, 21.096], [-2.919, -0.971, 21.098], [-4.91, -4.939, 21.073], [-0.95, -1.908, 22.566], [-7.848, -0.976, 22.521], [-2.986, -5.945, 22.562], [-9.864, -4.886, 22.624], [-4.922, 0.01, 22.554], [-3.957, -2.936, 22.523], [-6.874, -3.931, 22.552], [-5.853, -6.897, 22.623]]}, "structure_relaxed_in_r2scan": {"lattice_angstrom": [[-7.861, 3.931, 0.0], [-3.93, -7.861, 0.0], [-1.962, 1.967, 39.464]], "species": ["Au", "Au", "Au", "Au", "Ga", "Ga", "Ga", "Ga", "Ga", "Ga", "Ga", "Ga", "Au", "Au", "Au", "Au", "Ga", "Ga", "Ga", "Ga", "Ga", "As", "As", "As", "As", "As", "Ga", "Ga", "Ga", "Ga", "Ga", "P", "P", "P", "P", "P", "Ga", "Ga", "Ga", "Ga", "Ga", "As", "As", "As", "As", "As", "Ga", "Ga", "Ga", "Ga", "Ga", "P", "P", "P", "P", "P", "Ga", "Ga", "Ga", "Ga", "Ga", "As", "As", "As", "As", "As", "Ga", "Ga", "Ga", "Ga", "Ga", "P", "P", "P", "P", "P", "Ga", "Ga", "Ga", "Ga", "Ga", "As", "As", "As", "As", "As", "Ga", "Ga", "Ga", "Ga", "Ga", "P", "P", "P", "P", "P", "Ga", "Ga", "Ga", "Ga", "Ga", "As", "As", "As", "As", "As", "Ga", "Ga", "Ga", "Ga", "Ga", "Au", "Au", "Au", "Au", "Ga", "Ga", "Ga", "Ga", "Ga", "Ga", "Ga", "Ga", "Au", "Au", "Au", "Au", "Ga", "Ga", "Ga", "Ga", "Ga", "Ga", "Ga", "Ga", "Au", "Au", "Au", "Au", "Ga", "Ga", "Ga", "Ga", "Ga", "Ga", "Ga", "Ga"], "cartesian_positions_angstrom": [[-1.969, 0.0, -15.439], [-7.874, -1.963, -15.448], [-3.942, -3.927, -15.428], [-5.9, 1.964, -15.113], [-8.376, -4.055, -13.913], [-5.784, -2.55, -13.984], [-7.36, 0.124, -13.913], [-9.959, -1.372, -13.982], [-3.276, -1.686, -13.899], [-4.598, -6.176, -13.896], [-3.601, 1.229, -13.739], [-8.195, 2.706, -13.737], [-6.119, -4.614, -12.599], [-5.261, -0.384, -12.587], [-1.751, -3.242, -12.596], [-10.468, -3.538, -12.579], [-3.936, -3.931, -11.321], [-7.475, -0.017, -11.186], [-8.249, -3.912, -11.184], [-0.708, -0.026, -11.031], [-3.238, 0.024, -11.03], [-3.94, -5.87, -9.759], [-3.922, -1.994, -9.756], [-7.862, -1.964, -9.77], [-7.848, 1.938, -9.734], [-7.877, -5.868, -9.734], [-9.838, -1.967, -8.313], [-5.886, -1.964, -8.312], [-1.968, -2.037, -8.284], [-5.894, -5.825, -8.285], [-5.897, 1.966, -8.272], [-9.819, -3.924, -6.953], [-1.969, -3.966, -6.929], [-5.892, -3.896, -6.929], [-5.903, -0.006, -6.953], [-1.965, 0.0, -6.986], [-7.861, -3.931, -5.61], [-7.861, 0.0, -5.61], [-3.93, -3.931, -5.61], [-3.93, 0.0, -5.61], [0.0, 0.0, -5.61], [-7.861, -1.965, -4.171], [-7.861, 1.965, -4.171], [-3.93, -1.965, -4.171], [-3.93, 1.965, -4.171], [-3.93, -5.896, -4.171], [-9.826, -1.965, -2.731], [-1.965, -1.965, -2.731], [-5.896, -1.965, -2.731], [-5.896, 1.965, -2.731], [-5.896, -5.896, -2.731], [-9.826, -3.931, -1.39], [-1.965, -3.931, -1.39], [-5.896, -3.931, -1.39], [-5.896, 0.0, -1.39], [-1.965, 0.0, -1.39], [-7.861, -3.931, -0.048], [-7.861, 0.0, -0.048], [-3.93, -3.931, -0.048], [-3.93, 0.0, -0.048], [0.0, 0.0, -0.048], [-7.861, -1.965, 1.39], [-7.861, 1.965, 1.39], [-3.93, -1.965, 1.39], [-3.93, 1.965, 1.39], [-3.93, -5.896, 1.39], [-9.826, -1.965, 2.83], [-1.965, -1.965, 2.83], [-5.896, -1.965, 2.83], [-5.896, 1.965, 2.83], [-5.896, -5.896, 2.83], [-9.826, -3.931, 4.172], [-1.965, -3.931, 4.172], [-5.896, -3.931, 4.172], [-5.896, 0.0, 4.172], [-1.965, 0.0, 4.172], [-7.861, -3.931, 5.513], [-7.861, 0.0, 5.513], [-3.93, -3.931, 5.513], [-3.93, 0.0, 5.513], [0.0, 0.0, 5.513], [-7.875, -1.961, 6.947], [-7.869, 1.964, 6.957], [-3.918, -1.969, 6.947], [-3.932, 1.966, 6.937], [-3.924, -5.894, 6.957], [-5.897, -1.965, 8.354], [-5.891, 1.972, 8.374], [-5.903, -5.902, 8.374], [-9.825, -1.947, 8.415], [-1.969, -1.983, 8.415], [-5.86, -0.006, 9.69], [-5.936, -3.925, 9.69], [-9.819, -3.937, 9.729], [-1.977, 0.007, 9.729], [-9.828, 0.0, 9.791], [-11.794, -3.931, 11.045], [-4.021, -3.931, 11.064], [-7.776, -0.001, 11.065], [-7.86, -3.921, 11.084], [-3.936, -0.01, 11.084], [-3.964, -5.914, 12.509], [-7.834, 1.982, 12.509], [-3.934, 1.965, 12.543], [-7.832, -1.959, 12.53], [-3.967, -1.973, 12.528], [-9.853, -1.263, 13.797], [-1.946, -2.665, 13.797], [-5.879, 2.362, 13.957], [-5.919, -6.289, 13.957], [-5.899, -1.963, 14.096], [-2.357, -0.642, 15.354], [-9.44, -3.286, 15.354], [-5.212, -4.15, 15.364], [-6.585, 0.222, 15.365], [-8.6, 1.634, 16.507], [-3.196, -5.561, 16.506], [-3.656, -2.625, 16.664], [-8.146, -1.299, 16.665], [-7.274, -3.804, 16.748], [-4.522, -0.118, 16.747], [-5.774, -6.403, 16.677], [-6.021, 2.475, 16.678], [-1.971, -3.927, 18.206], [-3.933, -7.86, 17.872], [-5.899, -1.96, 18.188], [-7.862, -5.892, 18.21], [-3.931, -2.94, 19.643], [-2.948, -5.973, 19.553], [-5.805, -6.912, 19.588], [-0.991, -1.883, 19.554], [-7.867, -0.981, 19.643], [-6.856, -3.926, 19.673], [-9.921, -4.874, 19.588], [-4.943, 0.005, 19.674], [-6.921, 1.024, 21.1], [-8.882, -2.984, 21.12], [-2.916, -0.939, 21.121], [-4.878, -4.946, 21.098], [-0.951, -1.869, 22.632], [-7.868, -1.002, 22.546], [-2.988, -5.986, 22.632], [-9.904, -4.915, 22.668], [-4.92, 0.008, 22.58], [-3.939, -2.918, 22.546], [-6.878, -3.931, 22.58], [-5.819, -6.872, 22.668]]}}], "notes_on_the_results": {"notes": ["the search could add or remove atoms at the chemical potentials given, as if from a reservoir, and the interface energy includes what that gained; had the two crystals been their only source, with pure elements left over or the alloy's proportions shifted, the same cells would give 0.78 J/m², or less if those elements reacted in turn", "along (001) this ordered alloy is a stack of pure planes, and the search tried only three of each face's four endings, so which parent compound's layer meets the contact, and a surplus of up to a plane, may come from that limit or from only a slight preference"]}, "run_times": ["structure search with the learned potential PET-MAD (147 atoms): 565 s on 16 vCPUs (AMD EPYC).", "r²SCAN relaxation in our DFT code (147 atoms): 174 s on 16 vCPUs (AMD EPYC).", "r²SCAN single point in our DFT code (147 atoms): 685 s on 60 vCPUs (Intel Xeon)."]}